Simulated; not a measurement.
{"formula": "Sc3CoAl3Si2", "space_group": "P-62m", "property": "relaxed structure and formation energy", "method": {"name": "r²SCAN", "program": "dft", "known_error": "On alloys and other crystals with few anions or none in our tests, it missed measured formation enthalpies by 0.05 eV per atom and volumes by 1.5% on average. Its competing phases and elements may have used one too. Put on one zero, their energies agreed within 0.13 meV per atom in nine of ten, but about one magnetic run in fifty ended in another state."}, "notes": ["A learned potential took the relaxation's first steps, and DFT finished it. No distortion of lower symmetry was looked for, except any that an order of spins or orbitals brings, so the crystal may be unstable against one.", "The hull is built from a list of measured and predicted phases of these elements, in the same method. Most of those were relaxed by a learned potential and then loosely by DFT, which in a few left the potential's cell as it was.", "In our tests the cohesive energies of 22 transition metals missed by 0.4 eV per atom on average, and a compound carries its elements' errors in proportion.", "The states at the Fermi level are averaged over about 0.1 eV.", "Our list of phases has no other structure of this formula, so none was compared.", "r²SCAN puts the magnetic metals Cr, Fe and Co too low in energy beside many of their compounds, so one that has been made can seem unstable, most of all where that element is among its competing phases. In our tests, the formation energies of CoSb, Co₂P, Zr₂Co, HfCo₂, FeGe, FeSi and Cr₃Si lay about 0.1 to 0.2 eV per atom above measured ones, but those of Pt's alloys with Cr or Fe (CrPt₃, FePt, FePt₃ and Fe₃Pt) lay about as far below."], "structure": {"cell": {"a": 6.556, "c": 3.966}, "sites": [["Sc", "3f", 0.4062, 0, 0], ["Co", "1a", 0, 0, 0], ["Al", "3g", 0.7648, 0, 0.5], ["Si", "2d", "1/3", "2/3", 0.5]], "relaxed_in": "r²SCAN", "before_relaxation": {"source": "a calculated one from the Open Quantum Materials Database", "space_group": "P-62m", "cell": {"a": 6.571, "c": 3.962}, "sites": [["Sc", "3f", 0.4072, 0, 0], ["Co", "1a", 0, 0, 0], ["Al", "3g", 0.7639, 0, 0.5], ["Si", "2d", "1/3", "2/3", 0.5]]}}, "values": {"formation_energy_eV_per_atom": -0.737, "energy_above_hull_meV_per_atom": 0, "cohesive_energy_eV_per_atom": 4.84, "band_gap_eV": 0.0, "states_at_fermi_level_per_eV_per_atom": 0.3, "unenhanced_sommerfeld_coefficient_mJ_per_K2_per_mol_of_atoms": 0.7, "density_g_per_cm3": 3.72, "volume_Å3_per_atom": 16.4, "magnetic_order": "none", "dimensions_of_bonding": 3, "is_polar": false, "nearest_neighbours_Å": {"Co–Al": 2.51, "Al–Si": 2.57, "Sc–Co": 2.66}, "neighbours": {"Sc": "1 Co at 2.66 Å, 4 Si at 2.81 Å, 6 Al (4 at 3.05 and 2 at 3.08 Å) and 4 Sc at 3.45 Å", "Co": "6 Al at 2.51 Å and 3 Sc at 2.66 Å", "Al": "2 Co at 2.51 Å, 2 Si at 2.57 Å, 2 Al at 2.67 Å and 6 Sc (4 at 3.05 and 2 at 3.08 Å)", "Si": "3 Al at 2.57 Å and 6 Sc at 2.81 Å"}, "shortest_distances_of_other_pairs_Å": {"Si–Si": 3.79, "Co–Co": 3.97}, "lowest_mixture_of_other_formulas": [{"formula": "Sc2Co3Al9", "space_group": "Cmcm", "share_of_atoms": 0.518, "formation_energy_eV_per_atom": -0.539, "structure_is_from": "the Materials Project"}, {"formula": "ScSi", "space_group": "Cmcm", "share_of_atoms": 0.333, "formation_energy_eV_per_atom": -0.87, "structure_is_from": "the Materials Project"}, {"formula": "Sc5Si3", "space_group": "P6_3/mcm", "share_of_atoms": 0.148, "formation_energy_eV_per_atom": -0.81, "structure_is_from": "the Materials Project"}], "energy_above_that_mixture_meV_per_atom": -48}, "notes_on_the_results": {"notes": ["The formation energy is relative to hcp Sc (ferromagnetic in r²SCAN, unlike the real metal; the moments lower it by about 40 meV per atom), ferromagnetic fcc Co (lower in r²SCAN than its usual form), fcc Al and diamond Si.", "The relaxed crystal is itself among the listed phases, one from OQMD.", "No lower state came from starting with parallel or opposed spins."]}, "run_times": {"relaxation_and_ground_state": ["The learned potential PET-OMat, first guess at the structure, which DFT may not use (9 atoms): 9 s on 4 vCPUs (AMD EPYC).", "r²SCAN single point, 10 runs: from 9 s (9 atoms, 270 k-points, light settings) to 46 s (18 atoms, 135 k-points, spin-polarised, light settings) on 4 vCPUs (AMD EPYC), summing to 2.9 min.", "r²SCAN single point, 2 runs (18 atoms, spin-polarised, light settings): 26 s (180 k-points) and 27 s (162 k-points) on 16 vCPUs (AMD EPYC).", "r²SCAN relaxation (9 atoms, 360 k-points, 4 steps): 23 s on 4 vCPUs (AMD EPYC).", "r²SCAN single point with band energies (9 atoms, 360 k-points, bands at 144 k-points): 24 s on 4 vCPUs (AMD EPYC).", "Together these used 30 vCPU-minutes."]}}